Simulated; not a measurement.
{"formula": "Ca2NbWO6", "space_group": "P2_1/c", "property": "Bader charges", "method": {"name": "r²SCAN+U (U = 3 eV on W), with Bader's analysis of the density", "program": "our DFT code", "known_error": "In our tests on over 100 crystals, our DFT code's and VASP's mean charges of an element differed by 0.01 e in the median, and by about 0.3 e at most, in perchlorates, where our DFT code's match a calculation with all the electrons."}, "notes": ["A Bader charge is not an oxidation state: in a salt it's usually smaller, and in an alloy it also counts how the atoms share the space.", "Our own script averages the atoms' charges, and gives any maximum of the density on a bond between two like atoms of a non-metal or metalloid to those atoms.", "The values leave out spin–orbit coupling.", "The remaining notes are on the crystal's structure and ground state.", "The gap in r²SCAN+U may be too narrow, but a U on Mo or W can also open a gap in a crystal that is really a metal.", "The magnetic orders were compared without spin–orbit coupling, which is strong on W, and can change which is lowest.", "r²SCAN+U can choose the wrong magnetic order, or give one to a crystal that really has none."], "caution": "The crystal's structure or ground state is in some doubt; see the notes after the results.", "values": {"mean_charges_e": {"Ca": 1.6, "Nb": 2.8, "W": 2.1, "O": -1.35}, "mean_basin_volumes_Å3": {"Ca": 11.6, "Nb": 8.9, "W": 12.7, "O": 12.9}}, "structure": {"cell": {"a": 5.48, "b": 5.682, "c": 9.602, "beta": 125.04}, "sites": [["Ca", "4e", 0.2401, 0.0526, 0.7523], ["Nb", "2a", 0, 0, 0], ["W", "2d", 0.5, 0, 0.5], ["O", "4e", 0.1364, 0.2109, 0.4452], ["O", "4e", 0.2485, 0.6935, 0.4538], ["O", "4e", 0.3403, 0.0368, 0.243]], "relaxed_in": "r²SCAN+U (U = 3 eV on W)", "starting_structure": "a guess, made by putting other elements into a known structure and scaling its cell"}, "ground_state": {"method": "r²SCAN+U", "program": "our DFT code", "energy_above_hull_meV_per_atom": 63, "magnetic_order": "antiferromagnetic"}, "notes_on_the_results": {"notes": ["The remaining notes are on the crystal's structure and ground state.", "The lowest calculated mixture of competing phases rests on the fitted energy of W, with which that metal's compounds are usually off by 0.1 eV for each of its atoms, and seldom by over 0.3. Alloys and other metal-rich compounds of W are left out in r²SCAN+U, and one of them might lower the mixture.", "In rougher runs, whose k-points may differ, another magnetic order has nearly the lowest one's energy, and a gap in r²SCAN+U that is about 0.4 eV wider.", "A non-collinear magnetic order, of which none was calculated, is likely to be lower."]}, "run_times": {"this_property": ["Our DFT code, r²SCAN+U single point with Bader charges (20 atoms, 150 k-points, spin-polarised): 47 s on 16 vCPUs (AMD EPYC)."]}}